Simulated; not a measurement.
{"formula": "BaAg4F12", "space_group": "Im-3m", "property": "band gap", "method": {"name": "HSE06, without phonons or spin–orbit coupling", "program": "dft", "known_error": "In our tests HSE06 closed several narrow gaps, of up to 0.3 eV, and an optical one of 0.75 eV. A zero can also be false where the real crystal has a lower symmetry."}, "notes": ["The calculation keeps the crystal's symmetry, so it could miss a gap that needs orbitals or charges to order, or atoms to pair."], "caution": "The crystal's structure or ground state is in some doubt; see the notes after the results.", "structure": {"cell": {"a": 8.399}, "sites": [["Ag", "8c", 0.25, 0.25, 0.25], ["Ba", "2a", 0, 0, 0], ["F", "24h", 0, 0.2365, 0.2365]], "relaxed_in": "r²SCAN", "starting_structure": "a calculated one from the Open Quantum Materials Database"}, "values": {"band_gap_eV": 0.0}, "ground_state": {"method": "r²SCAN", "program": "dft", "energy_above_hull_meV_per_atom": 32, "band_gap_eV": 0.0, "magnetic_order": "none"}, "notes_on_the_results": {"notes": ["The remaining notes are on the crystal's structure and ground state.", "By the formula's charges, there are holes on its Ag or its anions, which r²SCAN may spread too far. So the real crystal may have moments or a gap, as most other salts with such holes do in our calculations."]}, "run_times": {"this_property": ["HSE06 single point with band energies (17 atoms, 4×4×4 k-mesh, bands at 5 k-points): 36 s on 16 vCPUs (AMD EPYC).", "HSE06 single point (17 atoms, 4×4×4 k-mesh): 22 s on 16 vCPUs (AMD EPYC).", "Together these used 15 vCPU-minutes."]}}